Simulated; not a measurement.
{"formula": "Ag3Mo3O9(AsO4)", "space_group": "P-1", "property": "orbital make-up of the electronic states", "method": {"name": "r²SCAN, with Löwdin's projections of the states", "program": "our DFT code", "known_error": "In our tests on 61 crystals, our DFT code and VASP agreed within 0.05 eV on a centre and 1 point on a share nine times in ten, but another choice of orbitals often changes a share by 10 to 60% of itself, and typically moves a centre by 0.1 eV, or by 0.3 for an early metal's d and 0.7 for a metal's p."}, "notes": ["Our DFT code projects the states on free atoms' orbitals, made orthogonal by Löwdin's method, and our own script averages over energy, so counts and shares are approximate.", "A shell's centre is the mean energy of the middle 80% of its filled states, over all its element's atoms, and its marks are the means around their 10% and 90% points. Its count includes its share of the bonds, so a formally empty shell has one too.", "What a shell has below the lowest energy that is counted, as in the 2s bands of N, O and F, is left out, so its count can be short.", "Energies are from the valence-band top, and states are counted down to −12 eV, or −17 for As 4s. A shell may have gaps between its marks, so its centre is a mean and needn't be a level. Weight in a distant band can pull a mark far out, and the centre too.", "The shares of the highest filled and the lowest empty state are means over any states that are degenerate with them. Those within 0.3 eV can differ, since a flatter band nearby can outweigh that state.", "The rest of the states lies in shells that aren't named, such as most elements' outer s, or in no orbital, as between the atoms. Most metals' empty p shells aren't projected on, so their neighbours' counts and shares take in part of that weight.", "The remaining notes are on the crystal's structure and ground state.", "r²SCAN puts Cu's and Ag's filled d levels too high, so such a compound's gap is typically 0.8 to 1.5 eV too narrow, and can close."], "values": {"filled_shells": {"Ag 4d": {"electrons_per_atom": 9.9, "centre_eV": -1.39, "lower_mark_eV": -3.3, "upper_mark_eV": -0.5}, "Mo 4d": {"electrons_per_atom": 3.4, "centre_eV": -5.18, "lower_mark_eV": -6.7, "upper_mark_eV": -2.7}, "As 4s": {"electrons_per_atom": 0.5, "centre_eV": -9.6, "lower_mark_eV": -9.7, "upper_mark_eV": -7.3}, "As 4p": {"electrons_per_atom": 1.2, "centre_eV": -5.76, "lower_mark_eV": -7.0, "upper_mark_eV": -2.9}, "O 2p": {"electrons_per_atom": 4.8, "centre_eV": -3.65, "lower_mark_eV": -6.2, "upper_mark_eV": -1.4}}, "shares_within_0.3_eV_of_the_valence_band_top_percent": {"Ag 4d": 59, "O 2p": 31, "Mo 4d": 4, "As 4p": 1, "the rest": 5}, "shares_within_0.3_eV_of_the_conduction_band_bottom_percent": {"Mo 4d": 62, "O 2p": 31, "Ag 4d": 1, "the rest": 5}, "shares_of_the_highest_filled_state_percent": {"Ag 4d": 56, "O 2p": 34, "Mo 4d": 3, "the rest": 6}, "shares_of_the_lowest_empty_state_percent": {"Mo 4d": 63, "O 2p": 31, "Ag 4d": 1, "the rest": 4}}, "structure": {"cell": {"a": 8.052, "b": 8.166, "c": 9.668, "alpha": 113.57, "beta": 98.67, "gamma": 105.25}, "sites": [["Ag", "2i", 0.0814, 0.3447, 0.0586], ["Ag", "2i", 0.2598, 0.536, 0.5529], ["Ag", "2i", 0.3859, 0.6469, 0.9222], ["Mo", "2i", 0.1164, 0.9492, 0.7386], ["Mo", "2i", 0.3037, 0.0839, 0.2509], ["Mo", "2i", 0.4824, 0.2133, 0.6412], ["As", "2i", 0.0612, 0.7229, 0.3383], ["O", "2i", 0.0232, 0.2653, 0.5106], ["O", "2i", 0.0715, 0.4635, 0.8342], ["O", "2i", 0.0885, 0.9274, 0.3216], ["O", "2i", 0.1109, 0.1782, 0.2399], ["O", "2i", 0.2064, 0.1487, 0.9226], ["O", "2i", 0.2241, 0.7999, 0.7535], ["O", "2i", 0.2433, 0.8824, 0.0739], ["O", "2i", 0.2601, 0.6878, 0.3786], ["O", "2i", 0.2599, 0.0712, 0.6389], ["O", "2i", 0.4051, 0.3139, 0.5244], ["O", "2i", 0.4431, 0.0041, 0.3731], ["O", "2i", 0.4477, 0.6174, 0.1629], ["O", "2i", 0.4582, 0.2594, 0.2309]], "relaxed_in": "r²SCAN", "starting_structure": "a calculated one from the Materials Project"}, "ground_state": {"method": "r²SCAN", "program": "our DFT code", "energy_above_hull_meV_per_atom": 0, "magnetic_order": "none"}, "run_times": {"this_property": ["Our DFT code, r²SCAN single point with density of states (40 atoms, 48 k-points, 448-point k-mesh for the density of states): 3.4 min on 16 vCPUs (AMD EPYC)."]}}